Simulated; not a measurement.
{"series": "Capture at the levels of V_Ga in crystalline InGaZnO₄, with Ga and Zn ordered in rows", "what_changes": "the charge", "about": "These values are gathered from the members' own records, and the series may have further members that aren't given here. A pair of members is compared in the methods that have both. The methods disagree on it if two put it in opposite orders, each by more than any stated margin, and it's otherwise too close to tell if one is within that margin. Signs are counted likewise. A percentage is null where the mean size is within the margin. Agreement between methods doesn't show that they're right.", "quantities": [{"quantity": "the level above the valence band, in eV", "methods_and_checks": ["DFT, in supercells of 120 to 224 sites, with the screened hybrid HSE06, r²SCAN with 1/ε∞ of exact exchange (DD-r²SCAN), the middle-range hybrid HISS and plain r²SCAN. Each has its own band edges and its own curves, along the line between the two charges' minima. A small v is a vacancy. HSE06's levels passed their lab check, missing 55 measured ones, mostly in Si, Ge and GaN, by 0.13 eV on average (10% of the gap), while HISS's and r²SCAN's failed it. HSE06's differences within a host missed by 0.14 eV, nearly their own mean size, its only three in oxides were about 0.4 eV too shallow, and no gate oxide or silicon nitride was checked."], "members": [{"member": "(+2/+1)", "HSE06": 1.54, "DD-r²SCAN": 1.83, "HISS": 1.56, "r²SCAN": 1.09}, {"member": "(+1/0)", "note": "Its own record has further notes. It's outside the gap in r²SCAN.", "HSE06": 2.53, "DD-r²SCAN": 2.82, "HISS": 2.68, "r²SCAN": 1.92}], "agreement": {"margin": 0.03, "all methods": {"on_each_member's_sign": {"disagree": 0}, "on_each_pair's_order": {"disagree": 0}}, "DD-r²SCAN against HSE06": {"on_each_member's_sign": {"disagree": 0}, "on_each_pair's_order": {"disagree": 0}, "mean_difference": 0.29, "mean_absolute_difference_as_percent_of_the_mean_size": 14.3, "mean_absolute_difference_in_changes_between_members_as_percent_of_their_mean_size": 0.0}, "HISS against HSE06": {"on_each_member's_sign": {"disagree": 0}, "on_each_pair's_order": {"disagree": 0}, "mean_difference": 0.085, "mean_absolute_difference_as_percent_of_the_mean_size": 4.2, "mean_absolute_difference_in_changes_between_members_as_percent_of_their_mean_size": 13.1}, "r²SCAN against HSE06": {"on_each_member's_sign": {"disagree": 0}, "on_each_pair's_order": {"disagree": 0}, "mean_difference": -0.53, "mean_absolute_difference_as_percent_of_the_mean_size": 26.0, "mean_absolute_difference_in_changes_between_members_as_percent_of_their_mean_size": 16.2}}}, {"quantity": "the mean of the two charges' relaxation energies, in eV", "methods_and_checks": ["DFT, in supercells of 120 to 224 sites, with the screened hybrid HSE06, r²SCAN with 1/ε∞ of exact exchange (DD-r²SCAN), the middle-range hybrid HISS and plain r²SCAN. Each has its own band edges and its own curves, along the line between the two charges' minima. A small v is a vacancy. These missed their lab check: 20 in HSE06, mostly in GaN, were too large by 0.17 eV on average (53% of their mean), as an offset and not a factor, though changes within a host were good to 28%."], "members": [{"member": "(+2/+1)", "note": "r²SCAN's rests on an extended curve.", "HSE06": 1.16, "DD-r²SCAN": 1.24, "HISS": 1.31, "r²SCAN": 0.97}, {"member": "(+1/0)", "note": "Its own record has further notes. r²SCAN's rests on an extended curve.", "HSE06": 1.24, "DD-r²SCAN": 1.33, "HISS": 1.39, "r²SCAN": 0.95}], "agreement": {"margin": 0.03, "all methods": {"on_each_member's_sign": {"disagree": 0}, "on_each_pair's_order": {"agree": 0, "disagree": 0}}, "DD-r²SCAN against HSE06": {"on_each_member's_sign": {"disagree": 0}, "on_each_pair's_order": {"disagree": 0}, "mean_difference": 0.085, "mean_absolute_difference_as_percent_of_the_mean_size": 7.1, "mean_absolute_difference_in_changes_between_members_as_percent_of_their_mean_size": 12.5}, "HISS against HSE06": {"on_each_member's_sign": {"disagree": 0}, "on_each_pair's_order": {"disagree": 0}, "mean_difference": 0.15, "mean_absolute_difference_as_percent_of_the_mean_size": 12.5, "mean_absolute_difference_in_changes_between_members_as_percent_of_their_mean_size": 0.0}, "r²SCAN against HSE06": {"on_each_member's_sign": {"disagree": 0}, "on_each_pair's_order": {"agree": 0, "disagree": 0}, "mean_difference": -0.24, "mean_absolute_difference_as_percent_of_the_mean_size": 20.0, "mean_absolute_difference_in_changes_between_members_as_percent_of_their_mean_size": 125.0}}}, {"quantity": "the classical barrier to capturing an electron, in eV, where the level is in the gap and the curves give one under 2.5", "methods_and_checks": ["DFT, in supercells of 120 to 224 sites, with the screened hybrid HSE06, r²SCAN with 1/ε∞ of exact exchange (DD-r²SCAN), the middle-range hybrid HISS and plain r²SCAN. Each has its own band edges and its own curves, along the line between the two charges' minima. A small v is a vacancy. These missed their lab check: half of 16 in HSE06 were 0.12 to 2.3 eV where the measured activation energy is under 0.09, so a high one doesn't show that the real capture is slow."], "members": [{"member": "(+2/+1)", "note": "HISS's and r²SCAN's rest on an extended curve.", "HSE06": 0.01, "r²SCAN": 0.02}, {"member": "(+1/0)", "note": "Its own record has further notes.", "DD-r²SCAN": 0.0, "HISS": 0.0}]}, {"quantity": "the classical barrier to capturing a hole, in eV, where the level is in the gap and the curves give one under 2.5", "methods_and_checks": ["DFT, in supercells of 120 to 224 sites, with the screened hybrid HSE06, r²SCAN with 1/ε∞ of exact exchange (DD-r²SCAN), the middle-range hybrid HISS and plain r²SCAN. Each has its own band edges and its own curves, along the line between the two charges' minima. A small v is a vacancy. These missed their lab check: half of 16 in HSE06 were 0.12 to 2.3 eV where the measured activation energy is under 0.09, so a high one doesn't show that the real capture is slow."], "members": [{"member": "(+2/+1)", "HSE06": 0.05, "HISS": 0.02, "r²SCAN": 0.01}, {"member": "(+1/0)", "note": "Its own record has further notes. HSE06's, DD-r²SCAN's and HISS's rest on an extended curve."}]}]}